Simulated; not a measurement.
{"series": "Exchange of X in WX6 with H2O, in the gas", "what_changes": "the ligand X", "about": "These values are gathered from the members' own records, and the series may have further members that aren't given here. A pair of members is compared in the methods that have both. The methods disagree on it if two put it in opposite orders, each by more than any stated margin, and it's otherwise too close to tell if one is within that margin. Signs are counted likewise. A percentage is null where the mean size is within the margin. Agreement between methods doesn't show that they're right.", "quantities": [{"quantity": "the reaction's enthalpy at 298 K, in kJ/mol", "methods_and_checks": ["Single points, in Gaussian bases, on PBE0-D3(BJ) structures, with shared vibrational and spin–orbit terms. CCSD(T) is in a triple-zeta basis, with MP2's correction to quadruple zeta. A member may never have been made. The check that follows covers only the members that are marked as within it. On 30 measured exchange enthalpies (nearly all the mean, per ligand, of replacing all of a centre's halides, methyls or hydrides with HF or water), ωB97M-V is off by a mean of 5 kJ/mol (11%), and passes the marks that were set beforehand."], "members": [{"member": "WH6 (X = H)", "ωB97M-V": -144.1, "PBE0-D3(BJ)": -137.9, "r²SCAN-D4": -152.7, "ωB97M(2)": -149.3, "CCSD(T)": -146.9}, {"member": "WMe6 (X = Me)", "ωB97M-V": -135.9, "PBE0-D3(BJ)": -132.3, "r²SCAN-D4": -144.3, "ωB97M(2)": -138.5, "CCSD(T)": -137.8}, {"member": "WEt6 (X = Et)", "ωB97M-V": -142.1, "PBE0-D3(BJ)": -140.3, "r²SCAN-D4": -153.0, "ωB97M(2)": -142.5, "CCSD(T)": -142.9}, {"member": "WF6 (X = F)", "ωB97M-V": 18.3, "PBE0-D3(BJ)": 15.3, "r²SCAN-D4": 21.3, "ωB97M(2)": 17.9, "CCSD(T)": 15.2}, {"member": "WCl6 (X = Cl)", "ωB97M-V": -17.4, "PBE0-D3(BJ)": -4.0, "r²SCAN-D4": -9.1, "ωB97M(2)": -12.9, "CCSD(T)": -13.5}, {"member": "WBr6 (X = Br)", "ωB97M-V": -19.2, "PBE0-D3(BJ)": 1.6, "r²SCAN-D4": -6.8, "ωB97M(2)": -4.3, "CCSD(T)": -8.0}, {"member": "WI6 (X = I)", "ωB97M-V": -28.9, "PBE0-D3(BJ)": 2.8, "r²SCAN-D4": -10.3, "ωB97M(2)": -1.1, "CCSD(T)": -6.0}, {"member": "W(NMe2)6 (X = NMe2, dimethylamido)", "ωB97M-V": -23.1, "PBE0-D3(BJ)": -20.2, "r²SCAN-D4": -24.7, "ωB97M(2)": -12.9}, {"member": "W(NEtMe)6 (X = NEtMe, ethylmethylamido)", "ωB97M-V": -49.4, "PBE0-D3(BJ)": -46.1, "r²SCAN-D4": -52.7, "ωB97M(2)": -38.2}, {"member": "W(NEt2)6 (X = NEt2, diethylamido)", "ωB97M-V": -81.9, "PBE0-D3(BJ)": -73.0, "r²SCAN-D4": -85.1, "ωB97M(2)": -67.6}, {"member": "W(OMe)6 (X = OMe, methoxo)", "ωB97M-V": 14.9, "PBE0-D3(BJ)": 12.7, "r²SCAN-D4": 14.4, "ωB97M(2)": 18.5, "CCSD(T)": 18.9}, {"member": "W(OEt)6 (X = OEt, ethoxo)", "ωB97M-V": 17.5, "PBE0-D3(BJ)": 14.5, "r²SCAN-D4": 15.0, "ωB97M(2)": 19.3}, {"member": "W(OiPr)6 (X = OiPr, isopropoxo)", "ωB97M-V": 26.0, "PBE0-D3(BJ)": 19.9, "r²SCAN-D4": 20.5, "ωB97M(2)": 27.1}, {"member": "W(OtBu)6 (X = OtBu, tert-butoxo)", "ωB97M-V": 2.5, "PBE0-D3(BJ)": -0.5, "r²SCAN-D4": -5.3, "ωB97M(2)": 1.1}], "agreement": {"margin": 4.0, "all methods": {"on_each_member's_sign": {"agree": 10, "disagree": 0, "too_close_to_tell": 4}, "on_each_pair's_order": {"agree": 76, "disagree": 2, "too_close_to_tell": 13}}, "PBE0-D3(BJ) against ωB97M-V": {"on_each_member's_sign": {"agree": 10, "disagree": 0, "too_close_to_tell": 4}, "on_each_pair's_order": {"agree": 79, "disagree": 2, "too_close_to_tell": 10}, "mean_difference": 5.38, "mean_absolute_difference_as_percent_of_the_mean_size": 15.2, "mean_absolute_difference_in_changes_between_members_as_percent_of_their_mean_size": 16.3}, "r²SCAN-D4 against ωB97M-V": {"on_each_member's_sign": {"agree": 13, "disagree": 0, "too_close_to_tell": 1}, "on_each_pair's_order": {"agree": 79, "disagree": 1, "too_close_to_tell": 11}, "mean_difference": -0.714, "mean_absolute_difference_as_percent_of_the_mean_size": 13.1, "mean_absolute_difference_in_changes_between_members_as_percent_of_their_mean_size": 13.8}, "ωB97M(2) against ωB97M-V": {"on_each_member's_sign": {"agree": 12, "disagree": 0, "too_close_to_tell": 2}, "on_each_pair's_order": {"agree": 79, "disagree": 2, "too_close_to_tell": 10}, "mean_difference": 5.67, "mean_absolute_difference_as_percent_of_the_mean_size": 13.8, "mean_absolute_difference_in_changes_between_members_as_percent_of_their_mean_size": 14.4}, "CCSD(T) against ωB97M-V": {"on_each_member's_sign": {"agree": 8, "disagree": 0}, "on_each_pair's_order": {"agree": 23, "disagree": 1, "too_close_to_tell": 4}, "mean_difference": 4.17, "mean_absolute_difference_as_percent_of_the_mean_size": 9.7, "mean_absolute_difference_in_changes_between_members_as_percent_of_their_mean_size": 12.0}}}, {"quantity": "the saddle point's enthalpy over the separate reactants at 298 K, in kJ/mol", "methods_and_checks": ["Single points, in Gaussian bases, on PBE0-D3(BJ) structures, with shared vibrational and spin–orbit terms. CCSD(T) is in a triple-zeta basis, with MP2's correction to quadruple zeta. A member may never have been made. The check that follows covers only the members that are marked as within it. A check on 9 measured activation energies (of β-hydride elimination from alkyls of B, Al and Ga, and of the decay of SiH4, Si2H6 and GeH4) missed its marks, as only 5 gave a saddle in PBE0. With ωB97M-V added for such saddles, 9 of the same cases give one, and ωB97M-V is off by a mean of 10 kJ/mol (6.3%), and most on Si2H6, whose saddle lies under its products. Its changes between like molecules are 83% off, and too few are clear for a verdict. Any complex of the two reactants isn't calculated here. Where a Lewis acid meets a base such as NH3 or H2O, the barrier from their complex can be higher by 100 kJ/mol or more."], "members": [{"member": "WH6 (X = H)", "note": "The saddle lies below the separate reactants, which first bind to each other.", "ωB97M-V": -23.7, "PBE0-D3(BJ)": -31.7, "r²SCAN-D4": -39.4, "ωB97M(2)": -32.8, "CCSD(T)": -24.9}, {"member": "WMe6 (X = Me)", "ωB97M-V": 38.7, "PBE0-D3(BJ)": 40.3, "r²SCAN-D4": 27.2, "ωB97M(2)": 36.9, "CCSD(T)": 41.1}, {"member": "WEt6 (X = Et)", "ωB97M-V": 57.5, "PBE0-D3(BJ)": 51.5, "r²SCAN-D4": 39.7, "ωB97M(2)": 61.2}, {"member": "WF6 (X = F)", "ωB97M-V": 68.8, "PBE0-D3(BJ)": 68.0, "r²SCAN-D4": 59.4, "ωB97M(2)": 72.2, "CCSD(T)": 78.5}, {"member": "WCl6 (X = Cl)", "ωB97M-V": 82.0, "PBE0-D3(BJ)": 84.3, "r²SCAN-D4": 79.6, "ωB97M(2)": 86.7, "CCSD(T)": 89.5}, {"member": "WBr6 (X = Br)", "ωB97M-V": 71.4, "PBE0-D3(BJ)": 75.1, "r²SCAN-D4": 68.2, "ωB97M(2)": 79.0, "CCSD(T)": 80.0}, {"member": "W(NMe2)6 (X = NMe2, dimethylamido)", "ωB97M-V": 194.0, "PBE0-D3(BJ)": 195.2, "r²SCAN-D4": 179.9, "ωB97M(2)": 191.6}, {"member": "W(NEtMe)6 (X = NEtMe, ethylmethylamido)", "ωB97M-V": 177.3, "PBE0-D3(BJ)": 183.5, "r²SCAN-D4": 169.2, "ωB97M(2)": 186.2}, {"member": "W(NEt2)6 (X = NEt2, diethylamido)", "ωB97M-V": 224.1, "PBE0-D3(BJ)": 229.8, "r²SCAN-D4": 212.5, "ωB97M(2)": 221.3}, {"member": "W(OMe)6 (X = OMe, methoxo)", "ωB97M-V": 55.2, "PBE0-D3(BJ)": 57.0, "r²SCAN-D4": 47.1, "ωB97M(2)": 55.0, "CCSD(T)": 59.7}, {"member": "W(OEt)6 (X = OEt, ethoxo)", "ωB97M-V": 61.2, "PBE0-D3(BJ)": 63.1, "r²SCAN-D4": 52.6, "ωB97M(2)": 60.5}, {"member": "W(OiPr)6 (X = OiPr, isopropoxo)", "ωB97M-V": 84.5, "PBE0-D3(BJ)": 86.0, "r²SCAN-D4": 76.9, "ωB97M(2)": 85.6}, {"member": "W(OtBu)6 (X = OtBu, tert-butoxo)", "ωB97M-V": 149.9, "PBE0-D3(BJ)": 162.0, "r²SCAN-D4": 146.1, "ωB97M(2)": 149.3}], "agreement": {"margin": 4.0, "all methods": {"on_each_member's_sign": {"agree": 13, "disagree": 0}, "on_each_pair's_order": {"agree": 74, "disagree": 1, "too_close_to_tell": 3}}, "PBE0-D3(BJ) against ωB97M-V": {"on_each_member's_sign": {"agree": 13, "disagree": 0}, "on_each_pair's_order": {"agree": 74, "disagree": 0, "too_close_to_tell": 4}, "mean_difference": 1.78, "mean_absolute_difference_as_percent_of_the_mean_size": 4.1, "mean_absolute_difference_in_changes_between_members_as_percent_of_their_mean_size": 7.0}, "r²SCAN-D4 against ωB97M-V": {"on_each_member's_sign": {"agree": 13, "disagree": 0}, "on_each_pair's_order": {"agree": 74, "disagree": 0, "too_close_to_tell": 4}, "mean_difference": -9.38, "mean_absolute_difference_as_percent_of_the_mean_size": 9.5, "mean_absolute_difference_in_changes_between_members_as_percent_of_their_mean_size": 7.0}, "ωB97M(2) against ωB97M-V": {"on_each_member's_sign": {"agree": 13, "disagree": 0}, "on_each_pair's_order": {"agree": 74, "disagree": 0, "too_close_to_tell": 4}, "mean_difference": 0.908, "mean_absolute_difference_as_percent_of_the_mean_size": 3.6, "mean_absolute_difference_in_changes_between_members_as_percent_of_their_mean_size": 7.0}, "CCSD(T) against ωB97M-V": {"on_each_member's_sign": {"agree": 6, "disagree": 0}, "on_each_pair's_order": {"agree": 14, "disagree": 0, "too_close_to_tell": 1}, "mean_difference": 5.25, "mean_absolute_difference_as_percent_of_the_mean_size": 10.0, "mean_absolute_difference_in_changes_between_members_as_percent_of_their_mean_size": 11.9}}}]}